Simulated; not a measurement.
{"formula": "La2Mo2O7", "space_group": "I4_1/a", "property": "vacancy", "of": {"defect": "La vacancy", "charge": 0}, "method": {"name": "r²SCAN+U (U = 2.7 eV on Mo) supercell, relaxed in a fixed cell", "program": "dft", "known_error": ""}, "notes": ["Only the neutral defect was calculated, though in a crystal with a gap a charged one may cost less.", "The remaining notes are on the crystal's structure and ground state.", "The gap in r²SCAN+U may be too narrow, but a U on Mo or W can also open a gap in a crystal that is really a metal.", "r²SCAN+U can choose the wrong magnetic order, or give one to a crystal that really has none.", "With a U, an order of the d orbitals can distort a crystal far more than it really does."], "values": {"formation_energy_with_its_atom_put_in_its_element_eV": null, "element_as": null, "change_of_net_moment_muB": null}, "structure": {"origin_choice": 2, "cell": {"a": 7.515, "c": 10.624}, "sites": [["La", "8c", 0, 0, 0], ["Mo", "8d", 0, 0, 0.5], ["O", "4a", 0, 0.25, 0.125], ["O", "8e", 0, 0.25, 0.4219], ["O", "16f", 0.204, 0.0441, 0.6319]], "relaxed_in": "r²SCAN+U (U = 2.7 eV on Mo)", "starting_structure": "a calculated one from the Alexandria database"}, "ground_state": {"method": "r²SCAN+U", "program": "dft", "energy_above_hull_meV_per_atom": 0, "magnetic_order": "ferromagnetic"}, "notes_on_the_results": {"notes": ["Its energy isn't settled. It changes how the orbitals are filled over 5.3 Å away, so the supercell has left the crystal's state. In a supercell of 88 atoms that repeats every 10.6 Å, the calculation gave 6.96 eV for the vacancy, against double hcp La (space group P6_3/mmc). The cell's net moment changed by −3.00 μB. A lone vacancy's energy in this crystal may be very different, so nothing here counts as a value. A learned potential (PET-OMat) gave DFT its first guess. Four further starting structures for DFT had a new bond between two of the vacancy's anions, or one anion moved into the empty site. One of the second kind gave the lowest form.", "The remaining notes are on the crystal's structure and ground state.", "The crystal's relaxation began in space group Fd-3m with 22 atoms in the primitive cell, and didn't keep that symmetry.", "The gap depends on the magnetic order: on the k-points of the final runs in r²SCAN+U, an order with opposed spins at +16.7 meV per Mo has a gap about 0.3 eV wider than the given order's."]}, "run_times": {"this_property": ["The learned potential PET-OMat, relaxations of a supercell with a vacancy (87 atoms, 1 defect position): 76 s on 16 vCPUs (AMD EPYC).", "r²SCAN+U relaxation in a fixed cell, 17 runs (16 k-points, spin-polarised): from 6.4 min (87 atoms, 10 steps) to 53 min (87 atoms, 32 steps) on 16 vCPUs, summing to 7.9 h.", "r²SCAN+U single point (22 atoms, 4×4×4 k-mesh, spin-polarised): 43 s on 4 vCPUs (Intel Xeon).", "r²SCAN+U single point, 2 runs (spin-polarised): 14 s (22 atoms, 128 k-points) and 6.1 min (87 atoms, 32 k-points) on 16 vCPUs (Intel Xeon).", "r²SCAN+U relaxation in a fixed cell, unfinished (87 atoms, 16 k-points, spin-polarised): 5.0 h on 16 vCPUs (Intel Xeon).", "Together these used 208 vCPU-hours.", "Its runs, timed or not, include those on the perfect crystal, but not any shared ones behind its element's energy."]}}